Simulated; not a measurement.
{"property": "formation energy and charge levels of a defect in a 2D semiconductor or insulator", "host": "monolayer GeSe (puckered)", "formula": "GeSe", "defect": "Mg on a site of Ge", "symbol": "Mg_Ge", "series": ["Atoms on a site of Ge, in monolayer GeSe, with what is put in changing", "Monolayers with Mg on the site of a cation, with the host changing"], "method": "Plane-wave PAW DFT in our DFT code, on a free-standing monolayer that repeats only in its plane, with no symmetry and no vibrations. r²SCAN+rVV10 made 68 rough relaxations in a cell of 48 sites at one k-point, from different sites, remade bonds, random moves and net spins, and from the lowest neutral shapes among 120 relaxations in a learned potential. The search had no starts from the learned potential PET-MAD. In 3,051 other cases its starts gave a neutral form over 0.1 eV (4% of a typical gap) below the other first starts' in 1.0%, and such a form of another defect in 2.4%. That test covered only neutral states. r²SCAN+rVV10 relaxed the lowest few at each charge in the main cell of 100 sites at Γ, and HSE06, which has no dispersion here, relaxed the lowest few of those, and each charge's shape at the next. r²SCAN+rVV10 also tried HSE06's lowest. rev-vdW-DF2 relaxed only r²SCAN+rVV10's lowest, or failing that HSE06's. Each of these three functionals has its own lattice, which is held. Forces were brought under 0.025 eV/Å. The charges from −2 to +2 were tried. The screened hybrid is a single point on HSE06's structure. It is r²SCAN with a share of exact exchange that follows the sheet's calculated screening, from 8% at short range to 100% at long range. Spin–orbit coupling is only in the values that name it, which are single points with any moment along the normal. Each listed charge's lowest state in the main cell was tested by our DFT code's search for lower electronic states. A charged cell is corrected to a lone defect by our own form of the dielectric-slab correction (after Komsa and others, Phys. Rev. X 4, 031044), with r²SCAN+rVV10's static polarisabilities and the far atoms' potentials.", "lab_check_and_known_error": "This kind missed its lab check for levels, sites and ionisation energies, and passed it for the type of doping. The levels were measured by tunnelling in Mo and W dichalcogenides on substrates, while these sheets are free, and are themselves uncertain by 0.1 to 0.35 eV. With spin–orbit shifts added, HSE06's one-electron levels missed 21 measured depths by 0.30 eV on average (14% of the gap, against a mark of 10%), mostly by being shallower, and ordered 87% of clearly different pairs rightly. Its charge transition levels missed 12 by 0.29 eV (15%), the screened hybrid's by 0.27 (14%), and both ordered only 55% rightly. HSE06 had the measured type of doping in 24 of 26 cases, and the site, shape or spin in 10 of 14, some of them measured on thicker crystals, and two hosts' ionisation energies missed by 3% on average. Before doubtful measurements were set aside those were 25 of 29, 10 of 15 and, for three hosts, 6%. No formation energy was checked against a measurement. In r²SCAN+rVV10, and mostly in Mo and W dichalcogenides, a cell about twice as large moved formation energies and levels by 0.02 eV on average (under 1% of the mean energy or gap), though a shallow carrier's can move by 0.2. In that functional VASP repeated 49 formation energies to 0.02 eV on average (0.7% of their mean size), and 99 levels to under 0.01 eV (0.3% of the gap). In 59 cases from across this kind, a search with three times the starts found an HSE06 state that was over 0.1 eV lower (4% of a typical gap) at 10 of 195 charges, by up to 0.85 eV, though at none in a Mo or W dichalcogenide.", "definitions": "A defect counts as named while its guests stay near their sites and no other atom leaves its own by most of a bond. Other defects of the same atoms, such as swaps, weren't searched in full. Charge transition levels are thermodynamic, between the lowest shapes and spins found at each charge, and include the weakly screened energy of charging a sheet in vacuum. Of the band gaps, only the screened hybrid's and G₀W₀'s have that energy too, so a level just beyond another method's edge (a negative depth) can be inside a free sheet's gap. The screened hybrid's depths can be a few tenths of an eV too large, as its gap is mostly wider than G₀W₀'s and lacks spin–orbit coupling. A substrate or a dielectric would narrow the gap, and make donors and acceptors shallower. A carrier spreads over the cell if its mean weight on the outer half of the atoms is over 60% of that on all. A charge that is only such a carrier isn't counted, and a method that doesn't hold a charge has no value for its levels. A defect that is positive at mid-gap acts as a donor, and one that is negative as an acceptor, while a neutral one may still be a deep trap. There two charges are given where a level lies within 0.1 eV, and a neutral defect's spread carrier counts as given up. The screening length is 2π times the in-plane polarisability. One-electron levels are Kohn–Sham eigenvalues above that method's valence band, aligned by the far atoms with no charge correction. They're among the ten bands on either side of the last filled one, less those that spread over the cell. Without spin or spin–orbit coupling each holds two electrons. HSE06's solid reservoirs have r²SCAN+rVV10's cells, which are scaled to its own minimum unless they hold layers, chains or molecules. In a limit that is rich in one of the host's elements, the monolayer sets the other's, and no further compound is considered. A method in which the monolayer is unstable against its elements has no such limits. Heights count from the bent sheet, and nearest atoms are in Å from the defect's middle, with z along the normal. Moments are Hirshfeld's. A small v is a vacancy.", "notes": ["Mg_Ge(+2) fits the model of its charge poorly, so its correction is less sure.", "Mg_Ge(-2) fits the model of its charge poorly, so its correction is less sure.", "At the charge +1, HSE06 didn't hold a further hole at the defect.", "In HSE06 and the screened hybrid the charge -1 is stable over less than 0.15 eV, which is within the method's error.", "In HSE06 and the screened hybrid the charge -2 is stable over less than 0.15 eV, which is within the method's error."], "host_values": {"lattice_constants_Å": {"HSE06": [3.798, 4.605], "r²SCAN+rVV10": [3.765, 4.633], "rev-vdW-DF2": [3.96, 4.285]}, "bonds_in_HSE06_Å": {"Ge–Se": [2.52, 2.57]}, "band_gap_eV": {"HSE06": 1.91, "screened hybrid": 2.65, "r²SCAN+rVV10": 1.61, "rev-vdW-DF2": 1.19, "r²SCAN+rVV10 with spin–orbit coupling": 1.57, "G₀W₀ from r²SCAN, on HSE06's structure": 2.65}, "valence_band_from_the_vacuum_eV": {"HSE06": -5.12, "screened hybrid": -5.51, "r²SCAN+rVV10": -4.99, "rev-vdW-DF2": -4.71, "r²SCAN+rVV10 with spin–orbit coupling": -4.97}, "static_screening_length_in_r²SCAN+rVV10_Å": 46.0, "carriers_trapped_by_the_perfect_sheet": {"about": "In the same cells and methods, the sheet with no defect was searched for a pair of holes or of electrons that traps itself, from joined atoms and broken bonds, and in HSE06 for a single carrier, from a few distortions. A positive depth means that they are lower trapped than in the band, and a negative one that the state is metastable. No barrier to trapping was calculated, and none of this was checked against a measurement.", "states": [{"carriers": "an electron", "structure_in_HSE06": "No bond is made or broken. The largest moment is 0.23 μB, on Ge.", "transition": "(0/-1)", "below_the_conduction_band_eV": {"HSE06": -0.34, "screened hybrid": 0.04}}, {"carriers": "two electrons", "structure_in_HSE06": "Of the host's atoms, these have drawn together: Ge–Ge from 3.94 to 2.61 Å, Ge–Se from 3.45 to 2.61 Å and Ge–Se from 3.45 to 2.74 Å. Of the host's atoms, these have drawn apart: Ge–Se from 2.57 to 3.12 Å, Ge–Se from 2.57 to 3.16 Å and Ge–Se from 2.57 to 3.47 Å. The sheet bends by 0.3 Å across the cell.", "transition": "(0/-2)", "below_the_conduction_band_eV": {"HSE06": -0.17, "screened hybrid": 0.22, "r²SCAN+rVV10": -0.33}}]}, "formation_energy_eV_per_formula_unit": {"HSE06": -0.36, "r²SCAN+rVV10": -0.17, "rev-vdW-DF2": -0.29}}, "formation_energy_when_neutral_eV": {"from hcp Mg and diamond-structure Ge": {"HSE06": -1.77, "r²SCAN+rVV10": -1.86, "rev-vdW-DF2": -1.67}, "on the two limits": "They are lower bounds, since a guest's own compounds with the host's elements may form first, which can raise them by several eV.", "Ge-rich, with Mg from hcp Mg": {"HSE06": -1.77, "r²SCAN+rVV10": -1.86, "rev-vdW-DF2": -1.67}, "Se-rich, with Mg from hcp Mg": {"HSE06": -2.13, "r²SCAN+rVV10": -2.03, "rev-vdW-DF2": -1.96}}, "charge_with_the_Fermi_level_at_mid_gap": {"HSE06": "0", "screened hybrid": "0", "r²SCAN+rVV10": "0", "rev-vdW-DF2": "0"}, "charges_stable_within_the_gap": {"HSE06": [0, -1, -2], "screened hybrid": [0, -1, -2]}, "charge_transition_levels": [{"transition": "(+2/0)", "caution": "Some of these results are doubtful; see the notes after them.", "from_the_vacuum_eV": {"HSE06": -5.58, "screened hybrid": -5.7, "r²SCAN+rVV10": -5.7, "r²SCAN+rVV10 with spin–orbit coupling": -5.7}, "above_the_valence_band_eV": {"HSE06": -0.47, "screened hybrid": -0.19, "r²SCAN+rVV10": -0.71, "r²SCAN+rVV10 with spin–orbit coupling": -0.73}, "below_the_conduction_band_eV": {"HSE06": 2.37, "screened hybrid": 2.84, "r²SCAN+rVV10": 2.32, "r²SCAN+rVV10 with spin–orbit coupling": 2.29}, "notes_on_the_results": {"caution": ["At the charge +2 the carrier is lower when spread over the cell in HSE06 and r²SCAN+rVV10, where a higher state that holds it is counted."]}}, {"transition": "(0/-1)", "from_the_vacuum_eV": {"HSE06": -3.32, "screened hybrid": -3.39, "r²SCAN+rVV10": -3.39, "rev-vdW-DF2": -3.2, "r²SCAN+rVV10 with spin–orbit coupling": -3.39}, "above_the_valence_band_eV": {"HSE06": 1.79, "screened hybrid": 2.13, "r²SCAN+rVV10": 1.6, "rev-vdW-DF2": 1.51, "r²SCAN+rVV10 with spin–orbit coupling": 1.58}, "below_the_conduction_band_eV": {"HSE06": 0.11, "screened hybrid": 0.53, "r²SCAN+rVV10": 0.01, "rev-vdW-DF2": -0.32, "r²SCAN+rVV10 with spin–orbit coupling": -0.01}}, {"transition": "(-1/-2)", "caution": "Some of these results are doubtful; see the notes after them.", "from_the_vacuum_eV": {"HSE06": -3.22, "screened hybrid": -3.26, "r²SCAN+rVV10": -3.22, "rev-vdW-DF2": -3.16, "r²SCAN+rVV10 with spin–orbit coupling": -3.22}, "above_the_valence_band_eV": {"HSE06": 1.89, "screened hybrid": 2.26, "r²SCAN+rVV10": 1.77, "rev-vdW-DF2": 1.55, "r²SCAN+rVV10 with spin–orbit coupling": 1.75}, "below_the_conduction_band_eV": {"HSE06": 0.01, "screened hybrid": 0.4, "r²SCAN+rVV10": -0.16, "rev-vdW-DF2": -0.36, "r²SCAN+rVV10 with spin–orbit coupling": -0.18}, "notes_on_the_results": {"caution": ["In HSE06 and the screened hybrid the perfect sheet's own level for trapped electrons is deeper than this one or within 0.2 eV of it, so in this step the defect holds them little better, if at all. At the charge -2 the same atoms were 0.4 eV lower as another defect, in r²SCAN+rVV10's rough search, which isn't counted."]}}], "agreement_of_the_methods": "HSE06, r²SCAN+rVV10 and rev-vdW-DF2 agree on the sign of the formation energy from the elements, and span 0.19 eV, or 10% of the largest. HSE06, screened hybrid, r²SCAN+rVV10 and rev-vdW-DF2 agree on its charge at mid-gap. From the vacuum, the 3 functionals' (+2/0) levels span 0.12 eV, or 6% of HSE06's gap. From the vacuum, the 4 functionals' (0/-1) levels span 0.19 eV, or 10% of HSE06's gap. From the vacuum, the 4 functionals' (-1/-2) levels span 0.10 eV, or 5% of HSE06's gap.", "states": [{"charge": 2, "method": "HSE06", "net_spin_μB": 0, "structure": "One Se lies 0.67 Å outwards and 1.08 Å sideways from a site of Se, with 2 Ge at 2.41 and 2.60 Å and 1 Mg at 2.71 Å. From it, that site's other neighbours are 1 Ge at 4.11 Å. One Mg lies 0.54 Å inwards and 0.38 Å sideways from a site of Ge, with 5 Se at 2.61, 2.71 (×2), 2.85 and 2.89 Å. Those two sites are 2.53 Å apart. Of the host's atoms, these have drawn together: Ge–Se from 3.45 to 2.74 Å. The sheet bends by 0.2 Å across the cell.", "Bader_charges_e": ["Se -0.79", "Mg +1.64"], "one_electron_levels_in_the_gap_eV": {"HSE06": ["1.36: empty, 50% on Ge, 48% on Se"], "r²SCAN+rVV10 with spin–orbit coupling": ["0.83 (×2): empty"]}, "charge_correction_eV": 2.22, "nearest_atoms": ["Se -0.48 -0.48 -1.75", "Mg 0.25 0.14 0.79", "Se -1.66 -1.58 1.62", "Se 2.17 -1.58 1.20", "Ge -1.45 -2.36 -0.60", "Ge -1.82 1.74 -1.57", "Se -1.56 2.35 0.91", "Se 1.97 2.45 1.04", "Ge 2.42 2.43 -1.42", "Ge 2.26 -2.32 -1.19", "Se -3.81 0.32 -1.11", "Se 0.28 -4.00 -0.96"]}, {"charge": 0, "method": "HSE06", "net_spin_μB": 0, "structure": "One Mg lies 0.45 Å inwards and 0.20 Å sideways from a site of Ge, with 5 Se at 2.54, 2.61 (×2) and 3.05 (×2) Å. The sheet bends by 0.3 Å across the cell.", "Bader_charges_e": ["Mg +1.63"], "one_electron_levels_in_the_gap_eV": {"HSE06": [], "r²SCAN+rVV10 with spin–orbit coupling": []}, "nearest_atoms": ["Mg 0.00 0.00 0.61", "Se 1.90 -1.72 1.10", "Se -1.90 -1.73 1.10", "Se 0.00 0.46 -1.88", "Se -1.80 2.44 0.86", "Se 1.80 2.45 0.85", "Ge -1.91 -2.44 -1.32", "Ge 1.91 -2.44 -1.32", "Ge -1.95 2.10 -1.67", "Ge 1.95 2.10 -1.67", "Ge 3.85 -0.13 1.07", "Ge -3.85 -0.13 1.07"], "next_states_found": [{"higher_by_eV": {"HSE06": 0.26}, "net_spin_μB": 0, "structure": "One Se lies 0.71 Å outwards and 0.97 Å sideways from a site of Se, with 2 Ge at 2.46 and 2.62 Å and 1 Mg at 2.61 Å. From it, that site's other neighbours are 1 Ge at 3.44 Å. One Mg lies 0.41 Å inwards and 0.08 Å sideways from a site of Ge, with 4 Se at 2.58, 2.61 (×2) and 2.63 Å. Those two sites are 3.44 Å apart. Of the host's atoms, these have drawn together: Ge–Ge from 3.94 to 2.67 Å. The sheet bends by 0.3 Å across the cell."}]}, {"charge": -1, "method": "HSE06", "net_spin_μB": 1, "structure": "One Se lies 0.58 Å outwards and 0.99 Å sideways from a site of Se, with 2 Ge at 2.53 and 2.57 Å and 1 Mg at 2.59 Å. From it, that site's other neighbours are 1 Ge at 3.36 Å. One Mg lies 0.39 Å inwards from a site of Ge, with 4 Se at 2.55, 2.59 (×2) and 2.64 Å. Around a taken site of Se, Ge–Ge has closed from 3.94 to 2.78 Å. Those two sites are 3.45 Å apart. The sheet bends by 0.2 Å across the cell.", "largest_moments_μB": ["Ge 0.37", "Ge 0.20", "Se 0.12"], "Bader_charges_e": ["Se -0.97", "Mg +1.63"], "one_electron_levels_in_the_gap_eV": {"HSE06": ["0.70: up, filled, 62% on Ge, 37% on Se", "1.61: down, empty, 68% on Ge, 31% on Se"], "r²SCAN+rVV10 with spin–orbit coupling": ["0.69: filled", "1.33: empty"]}, "charge_correction_eV": 0.6, "nearest_atoms": ["Se -0.26 0.41 1.79", "Mg 1.07 -1.65 0.95", "Ge -0.91 0.73 -0.63", "Ge -2.42 2.70 0.62", "Ge 1.20 2.51 1.57", "Se 1.14 -1.07 -1.53", "Se 3.07 -3.26 1.34", "Se -0.86 -3.42 1.31", "Ge -2.76 -1.75 1.44", "Se 3.17 1.02 1.10", "Se 0.99 3.24 -0.91", "Ge 2.99 -3.76 -1.13", "Ge -0.83 -3.88 -1.15", "Se -2.68 -1.13 -1.00", "Se -4.55 1.37 0.97", "Ge 3.04 0.52 -1.43"]}, {"charge": -2, "method": "HSE06", "net_spin_μB": 0, "structure": "One Se lies 0.59 Å outwards and 0.97 Å sideways from a site of Se, with 2 Ge at 2.53 and 2.57 Å and 1 Mg at 2.57 Å. From it, that site's other neighbours are 1 Ge at 3.32 Å. One Mg lies 0.41 Å inwards and 0.08 Å sideways from a site of Ge, with 4 Se at 2.56 (×2), 2.62 and 2.65 Å. Those two sites are 3.44 Å apart. Of the host's atoms, these have drawn together: Ge–Ge from 3.94 to 2.61 Å and Ge–Se from 3.45 to 2.62 Å. Of the host's atoms, these have drawn apart: Ge–Se from 2.57 to 3.14 Å and Ge–Se from 2.57 to 3.60 Å. The sheet bends by 0.2 Å across the cell.", "Bader_charges_e": ["Se -1.00", "Mg +1.63"], "one_electron_levels_in_the_gap_eV": {"HSE06": ["0.73: filled, 73% on Ge, 26% on Se"], "r²SCAN+rVV10 with spin–orbit coupling": ["0.73 (×2): filled"]}, "charge_correction_eV": 2.35, "nearest_atoms": ["Se -0.24 0.41 1.76", "Mg 1.04 -1.62 0.85", "Ge -1.08 0.89 -0.62", "Ge -2.49 2.62 0.73", "Ge 1.27 2.42 1.51", "Se 3.05 -3.25 1.25", "Se 1.35 -1.55 -1.69", "Se -0.87 -3.40 1.27", "Se 3.18 0.89 0.91", "Ge -2.78 -1.73 1.42", "Se 0.98 3.26 -0.94", "Ge 2.91 -3.61 -1.26", "Ge -0.88 -3.88 -1.20", "Se -2.72 -1.11 -0.99", "Ge 3.08 0.28 -1.60", "Se -4.63 1.29 1.02"]}], "lowest_neutral_shapes_of_the_search": [{"method": "r²SCAN+rVV10, roughly, in the small cell", "above_the_lowest_eV": 0.0, "net_spin_μB": 0, "structure": "One Mg lies 0.43 Å inwards and 0.20 Å sideways from a site of Ge, with 5 Se at 2.54, 2.60 (×2) and 3.10 (×2) Å. The sheet bends by 0.1 Å across the cell."}, {"method": "r²SCAN+rVV10, roughly, in the small cell", "above_the_lowest_eV": 0.4, "net_spin_μB": 0, "structure": "One Se lies 0.70 Å outwards and 0.99 Å sideways from a site of Se, with 2 Ge at 2.46 and 2.63 Å and 1 Mg at 2.61 Å. From it, that site's other neighbours are 1 Ge at 3.40 Å. One Mg lies 0.45 Å inwards and 0.10 Å sideways from a site of Ge, with 4 Se at 2.57 and 2.62 (×3) Å. Those two sites are 3.46 Å apart. Of the host's atoms, these have drawn together: Ge–Ge from 3.95 to 2.67 Å. The sheet bends by 0.2 Å across the cell."}], "run_times": ["r²SCAN+rVV10 single point in our DFT code (48 atoms): 20 s on 4 vCPUs (AMD EPYC).", "r²SCAN+rVV10 rough relaxations of the search, up to eight in turn, in our DFT code, 16 runs (48 atoms): 37 to 1,501 s each on 4 vCPUs (AMD EPYC 9755).", "relaxations with a learned potential, and not DFT (48 atoms): 5 s on one shared H100.", "r²SCAN+rVV10 single point in our DFT code, 6 runs (100 atoms): 39 to 156 s each on 16 vCPUs (AMD EPYC, AMD EPYC 9755, Intel Xeon 6975P-C).", "r²SCAN+rVV10 relaxation in our DFT code, 8 runs (100 atoms): 133 to 863 s each on 16 vCPUs (AMD EPYC 9755).", "HSE06 single point in our DFT code (100 atoms): 10 s on one H200.", "HSE06 relaxation in our DFT code, 11 runs (100 atoms): 15 to 32 s each on one H100.", "HSE06 search for a lower electronic state in our DFT code, 4 runs (100 atoms): 32 to 47 s each on one H100.", "r²SCAN+rVV10 search for a lower electronic state in our DFT code, 4 runs (100 atoms): 248 to 605 s each on 16 vCPUs (AMD EPYC 9755).", "screened hybrid single point in our DFT code (100 atoms): 30 s on one H200.", "screened hybrid single point with a search for a lower electronic state in our DFT code, 4 runs (100 atoms): 49 to 94 s each on one H100.", "rev-vdW-DF2 single point in our DFT code (100 atoms): 35 s on 16 vCPUs (AMD EPYC).", "rev-vdW-DF2 relaxation with a search for a lower electronic state in our DFT code, 4 runs (100 atoms): 114 to 351 s each on 16 vCPUs (AMD EPYC 9755).", "r²SCAN+rVV10 spin–orbit single point in our DFT code (100 atoms): 13 s on one H200.", "r²SCAN+rVV10 spin–orbit single point with a search for a lower electronic state in our DFT code, 4 runs (100 atoms): 17 to 31 s each on one H100."]}